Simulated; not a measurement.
{"formula": "SrCaAuGa", "space_group": "Amm2", "property": "optical response and colour of a metal", "method": {"name": "r²SCAN", "program": "dft", "known_error": "In our tests on 21 metals, its reflectance near 633 nm missed the measured one by 4 percentage points in the median, but by 19 to 28 in copper, TiN and AuAl₂, and in an earlier test by 38 in VN."}, "notes": ["The spectrum is that of independent particles, without local fields or spin–orbit coupling. The free electrons' damping isn't calculated, but taken as 0.1 eV. The transitions between bands are smeared by 0.1 eV, and their lifetimes, which would smooth peaks and dips, are left out.", "A reflectance is a flat surface's at normal incidence, and the colour is that of its mirror reflection in daylight. They and ε are means over polarisations. The film is free-standing and has that mean ε, and the sunlight is AM1.5G. The sphere is far smaller than the wavelength, and a value for a range is a mean over photon energy.", "r²SCAN puts the filled d bands of Au too high, so any transitions from them begin too low, in a true metal by some tenths of an eV.", "The lowest plasmon is taken as the first energy at which ε₁ rises through zero with an ε₂ under 2, or under 5 if that zero is sharp. The strongest peak of energy loss can lie far higher. Over 8 eV ε₁ often grazes zero, so the plasmon can be many eV wide, and another zero could have counted. Its energy hasn't been tested against measurement."], "structure": {"cell": {"a": 4.507, "b": 4.332, "c": 11.534}, "sites": [["Sr", "2a", 0, 0, 0], ["Ca", "2b", 0.5, 0, 0.2867], ["Au", "2b", 0.5, 0, 0.5891], ["Ga", "2a", 0, 0, 0.7139]], "relaxed_in": "r²SCAN", "starting_structure": "a calculated one from the Alexandria database"}, "values": {"unscreened_plasma_energy_of_free_electrons_eV": 4.09, "least_unscreened_plasma_energy_over_polarisations_eV": 2.62, "polarisation_of_plasmon_and_onset": "along a", "lowest_plasmon_eV": 9.37, "interband_onset_eV": null, "reflectance_percent": {"450 nm": 41, "550 nm": 59, "633 nm": 65, "650 nm": 65}, "permittivity_at_633_nm": {"ε1": -7.8, "ε2": 10}, "interband_ε2": {"0.5 eV": 46, "0.75 eV": 35, "1 eV": 24, "1.25 eV": 21, "1.5 eV": 14, "2 eV": 9.6, "3 eV": 4.9, "5 eV": 5.1}, "plasmonic_quality_−ε1/ε2_at_633_nm": 0.75, "colour_CIELAB": {"L*": 81, "a*": -1, "b*": 16, "C*": 16}, "sunlight_absorbed_by_an_opaque_piece_percent": 38, "daylight_through_a_10_nm_film_percent": 47, "width_of_hyperbolic_range_eV": 0.0, "absorption_of_a_small_sphere_in_water_um2_per_um3": {"400 to 700 nm": 39, "700 to 1350 nm": 6.8}, "mean_interband_ε2_from_800_to_2500_nm": 26}, "ground_state": {"method": "r²SCAN", "program": "dft", "energy_above_hull_meV_per_atom": 81, "magnetic_order": "none"}, "notes_on_the_results": {"notes": ["The free electrons' plasma energy is 4.09 eV (5.1 along a, 4.2 along b and 2.6 along c). The plasmon is given for light polarised along a, where the crystal conducts best. That polarisation's ε₁ first rises through zero at 4.37 eV, but with an ε₂ of 4.4 that is too damped to count as a plasmon. With such a loss a zero counts only if its width is under a fifth of its energy, and this one's width is 3.77 eV. The lowest zero that is sharp, or has little loss, is the plasmon at 9.37 eV.", "Up to 8 eV, the mean ε₂ of the transitions between bands has a local peak of 5.8 at 5.2 eV. For light polarised along a, the ε₂ of the transitions between bands is already over 1 at 0.3 eV, the lowest energy that is looked at, so no onset is given. A clear window, in which it stays under 1 just above the plasmon, is looked for only where the plasmon lies under 5 eV.", "At 633 nm, by axis, ε is −11 + 8.2i along a, −5.7 + 5.8i along b and −6.4 + 17i along c. Depending on the polarisation, it reflects 73% along a, 61% along b and 60% along c, a contrast of 13 points.", "Between 0.5 and 5 eV, a small sphere of it in water absorbs with its most prominent peak at 3.84 eV, where its cross-section for each volume is 69 μm² per μm³ and ε is −2.5 + 4.0i for the polarisation that absorbs most. The sphere's plasmon needs ε₁ near −3.5 and a small ε₂.", "From 3.20 eV to 4.37 eV, ε₁ is negative for one polarisation and positive for another, and that is the widest of several such stretches. But to count as hyperbolic it has to be larger in size than ε₂ in both, and no such range is 0.05 eV wide. Within that stretch it comes nearest at 3.97 eV, where ε is −0.33 + 4.2i along a, 1.5 + 2.7i along b and −1.8 + 3.4i along c."]}, "run_times": {"this_property": ["r²SCAN single point with independent-particle optics (4 atoms, 560 k-points, 140-point k-mesh for the optics, 70 bands, k·p interpolation between the k-points): 37 s on 4 vCPUs (AMD EPYC)."]}}